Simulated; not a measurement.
{"formula": "Cs2Li2ThTe4", "space_group": "C2/m", "property": "spin–orbit splittings at the band edges", "method": {"name": "r²SCAN with spin–orbit coupling", "program": "dft", "known_error": "In our tests on 11 semiconductors with no atom heavier than tellurium, r²SCAN's split-off energies were typically 5% under the measured ones (in Carrier and Wei, arXiv:cond-mat/0403409), while its gaps are usually too narrow, and its spin splittings have had only one test against measurement (Sakano et al., arXiv:1205.3005)."}, "notes": ["The bands, and so the gap, were made self-consistent with spin–orbit coupling, with no atom moved.", "The crystal has an inversion, which with time reversal keeps every level twofold, so no band's spins are split.", "Coordinates of k are in the reciprocal axes of the conventional cell.", "The remaining notes are on the crystal's structure and ground state.", "The gap in r²SCAN+rVV10 is typically 20 to 30% too narrow, by our tests.", "With spin–orbit coupling a gap in r²SCAN+rVV10 is usually too narrow, so it needn't be nearer the real one than the gap without."], "values": {"r²SCAN_gap_without_the_coupling_eV": 1.83, "r²SCAN_gap_with_the_coupling_eV": 1.65, "valence_top_at": "Γ", "conduction_bottom_at": "zone-boundary point k = (1, 0, 0)", "valence_spin_splitting_meV": 0, "valence_spin_splitting_coefficient_α_eV_Å": 0, "conduction_spin_splitting_meV": 0, "conduction_spin_splitting_coefficient_α_eV_Å": 0}, "structure": {"cell": {"a": 16.936, "b": 4.648, "c": 8.765, "beta": 109.05}, "sites": [["Cs", "4i", 0.1382, 0, 0.5637], ["Li", "4i", 0.3189, 0, 0.0142], ["Th", "2a", 0, 0, 0], ["Te", "4i", 0.1937, 0, 0.1644], ["Te", "4i", 0.483, 0, 0.2322]], "relaxed_in": "r²SCAN+rVV10", "starting_structure": "a calculated one from the Alexandria database"}, "ground_state": {"method": "r²SCAN+rVV10", "program": "dft", "energy_above_hull_meV_per_atom": 0, "magnetic_order": "none"}, "notes_on_the_results": {"notes": ["Without the coupling, neither edge is a threefold level that lies clear of the other bands, so no split-off energy is given."]}, "run_times": {"this_property": ["r²SCAN single point, 2 runs (9 atoms): 10 s (36 k-points) and 25 s (135 k-points) on 4 vCPUs.", "r²SCAN single point with band energies, 2 runs (9 atoms, 36 k-points): 14 s (bands at 16 k-points) and 17 s (bands at 65 k-points) on 4 vCPUs.", "r²SCAN+SOC single point with band energies (9 atoms, 36 k-points, with a search for the band edges over many further k-points): 13 s on 16 vCPUs (AMD EPYC).", "Together these used 7.9 vCPU-minutes."]}}